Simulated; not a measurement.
{"formula": "KCd2Zn2As2P", "space_group": "R-3m", "property": "refractive index and optical absorption", "method": {"name": "r²SCAN by independent particles, moved to HSE06's gap, without excitons, local fields, phonons or spin–orbit coupling", "program": "dft", "known_error": "In our tests on 54 crystals with direct gaps over 1.2 eV, it missed the refractive index measured below the gap by 3% on average, while Abbe numbers were about a quarter too high, and absorption near the edge was often only half the measured."}, "caution": "Some of these results are doubtful; see the notes after them.", "structure": {"cell": {"a": 4.198, "c": 37.362}, "sites": [["K", "3a", 0, 0, 0], ["Cd", "6c", 0, 0, 0.1983], ["Zn", "6c", 0, 0, 0.4061], ["As", "6c", 0, 0, 0.2697], ["P", "3b", 0, 0, 0.5]], "relaxed_in": "r²SCAN", "starting_structure": "a calculated one from the Open Quantum Materials Database"}, "values": {"refractive_index_at_long_wavelengths": 3.21, "electronic_permittivity": 10.3, "refractive_index_at_589_nm": 3.86, "refractive_index_at_589_nm_by_polarisation": {"across c": 3.98, "along c": 3.64}, "birefringence_at_long_wavelengths": 0.331, "birefringence_at_589_nm": 0.341, "abbe_number": null, "onset_of_direct_absorption_at_1_per_μm_eV": 0.96, "onset_above_band_gap_eV": 0.06, "onset_of_direct_absorption_at_10_per_μm_eV": 2.05, "direct_absorption_at_589_nm_per_μm": 13, "efficiency_of_an_ideal_solar_cell_0.5_μm_thick_by_direct_absorption_percent": 27.4}, "ground_state": {"method": "r²SCAN", "program": "dft", "energy_above_hull_meV_per_atom": 25, "magnetic_order": "none"}, "notes_on_the_results": {"notes": ["Every transition is moved up by 0.26 eV, which makes the least direct gap 0.91 eV, as in HSE06. That is also its band gap.", "The transition across r²SCAN's least direct gap, at Γ, is allowed: its Kane energy 2|p|²/m is 6.48 eV, as a mean over polarisations (9.7 across c and 0.00 along c). That is summed over the 2 transitions within about 0.03 eV of the lowest.", "Some polarisation reaches 1 per μm at 0.94 eV, and at 1.78 eV all of them do, a spread of 0.84 eV. By axis, it is first reached at 0.94 eV across c and 1.78 eV along c.", "Up to 8 eV, the mean ε₂, smoothed by 0.1 eV, has peaks of 11 at 2.7 eV and 19 at 4.3 eV.", "Light of 589 nm lies above the direct gap, so the index there is the real part of a complex one, which we haven't tested and which can change fast with the wavelength. The mean index rises by 0.3677 from 656 to 486 nm, for an Abbe number of 7.8, which doesn't count, since the crystal absorbs at or near those wavelengths.", "Sunlight (AM1.5G) offers 52.1 mA/cm² above the band gap of 0.91 eV, of which a film 500 nm thick on a mirror, with no reflection at its front, absorbs 48.0. With only the radiative loss of a perfect absorber with that gap, a film's efficiency would be 27.4%.", "Spin–orbit coupling, which is left out, narrows the band gap by 0.06 eV, and may move the onsets by as much.", "The onsets share the error of HSE06's gap. In our tests on 27 semiconductors to which it gave under 1 eV, HSE06 missed the measured gap by 0.2 eV on average.", "The remaining notes are on the crystal's structure and ground state.", "At its size, the gap in r²SCAN is typically 20 to 40% too narrow, by our tests, and can be under half the real one."]}, "run_times": {"this_property": ["HSE06 single point with band energies (8 atoms, 100 k-points, bands at 3 k-points): 55 s on 16 vCPUs (Intel Xeon).", "r²SCAN single point with independent-particle optics (8 atoms, 196 k-points, 90 bands, k·p interpolation between the k-points): 52 s on 4 vCPUs (Intel Xeon).", "r²SCAN single point with independent-particle optics (8 atoms, 196 k-points, 1 k-point for the optics, 13 empty bands): 18 s on 4 vCPUs (Intel Xeon).", "Together these used 19 vCPU-minutes."]}}